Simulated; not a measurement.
{"material": "amorphous Hf₀.₇Al₀.₃O₁.₁₃N₀.₄₈ on monolayer MoTe₂", "family": "amorphous insulators on monolayer channels", "design": {"channel": "MoTe2", "host": "Hf", "guest": "Al", "share": 0.3, "nitrogen": 0.3}, "what": "one periodic stack of amorphous Hf₀.₇Al₀.₃O₁.₁₃N₀.₄₈ and monolayer MoTe₂, with two interfaces", "formula": "Al17Hf40Mo12H8N29O66Te24", "method": "A stack is periodic, with one perfect trigonal prismatic sheet of 12 formula units between the two faces of a film of the insulator. The film was melted and quenched alone by the learned potential PET-MAD, with every mass set to 25 u, and four hydrogens on each face, which extra anions balance (two H₂O in an oxide). Restraints kept it within 21 Å, the anions apart, and each hydrogen on an anion near its face. That potential, with D3's dispersion, laid the sheet on the film and set the stack's height. Then r²SCAN+rVV10 relaxed its atoms for up to about eight steps at Γ, and r²SCAN at one other k-point lined up the sheet and the film's middle by the potentials at their atoms. The insulator's edges are medians over 6 cells of the glass alone, which PET-MAD quenched and r²SCAN relaxed. They are from PBE0 with 1/ε∞ of exact exchange, in one snapshot of PET-MAD's zero-point and 300 K vibrations. The sheet is cut from the 2H crystal, as r²SCAN+rVV10 relaxes that. Its edges are the free sheet's in HSE06, each moved as spin–orbit coupling moves r²SCAN's. The code is our DFT code, but for the crystal, the spin–orbit shifts and the glass's ε∞, which are VASP's.", "check_against_measurements": {"summary": "This method failed its check, against 20 barriers for holes by photoemission on MoS₂ and WS₂ of one or more layers. A change of insulator was 1.31 eV off (root mean square), where 0.5 was allowed and predicting no change gives 1.28. The values were 1.0 eV off, and the worst, one each of TiO₂ and ZnO, 2.5 eV. Three changes of channel on silica were 0.95 eV off, against 0.57. Six conduction edges by internal photoemission were from 0.4 eV too low to 1.4 eV too high. These figures are from before hydrogen was tethered to the anions in the melt. The channel's gap, which the barrier for electrons subtracts, is unchecked, as are the density, the permittivity and the bonds.", "properties": {}}, "caveats": ["The barriers rest on the dipoles of the film's faces, which the potential and the assumed amount of hydrogen set, and the standard errors leave that out. The potential feels no long-range field, and nothing keeps a film unpolarised. So a stack's barriers are for the film's middle, between faces whose own can differ by 2 eV. An insulator that is grown on a sheet may meet it quite differently, and its screening of the sheet's gap isn't included.", "A stack has a gap if r²SCAN gives it over 0.3 eV at its one k-point. The others are averaged in, and the mean is unsound if they are the majority.", "By our own rule, a cell is partly crystallised if its cations' strongest Bragg peak is over half a perfect crystal's. Glassy ones have 0.15 to 0.4 of it, and some lie between.", "The hybrid's gaps of these glasses can miss those of real films by about 2 eV either way. Silica's is 9.9 eV against a measured 8.9 (Afanas'ev and Stesmans, 2000).", "The quick quench leaves defects in some films, such as molecules of water, or silicon with under four anions."], "this_stack": {"electron_barrier_ev": 1.498, "hole_barrier_ev": 1.704, "r2scan_gap_at_one_k_point_ev": 1.517}, "mean_of_all_stacks": {"electron_barrier_ev": 1.468, "hole_barrier_ev": 1.733, "percent_with_a_gap": 100.0}, "partly_crystallised": false, "strongest_bragg_peak_of_the_cations": 0.276, "closest_pair_across_without_hydrogen": {"atoms": "Te–O", "angstrom": 3.06}, "hydrogens_on_no_anion": 0, "oxygens_with_two_or_more_hydrogens": 0, "quench_ps": 14.7, "structure_from_learned_potential": {"lattice_angstrom": [[12.271, 0.0, 0.0], [-6.135, 10.627, 0.0], [0.0, 0.0, 23.579]], "sites_fractional": [["Mo", 0.1716, 0.6878, 0.0673], ["Te", 0.8368, 0.3524, 0.9932], ["Te", 0.8386, 0.3544, 0.1456], ["Mo", 0.3376, 0.0199, 0.0669], ["Te", 0.0042, 0.6861, 0.9915], ["Te", 0.005, 0.6884, 0.1433], ["Mo", 0.1713, 0.1872, 0.0671], ["Te", 0.8357, 0.8537, 0.9903], ["Te", 0.8362, 0.8537, 0.1429], ["Mo", 0.3354, 0.5187, 0.0665], ["Te", 0.0042, 0.1872, 0.9919], ["Te", 0.0049, 0.1865, 0.1441], ["Mo", 0.5043, 0.8546, 0.0669], ["Te", 0.1683, 0.5193, 0.9911], ["Te", 0.1707, 0.5205, 0.1433], ["Mo", 0.5029, 0.3544, 0.0699], ["Te", 0.1695, 0.0184, 0.9905], ["Te", 0.1698, 0.0185, 0.142], ["Mo", 0.6698, 0.6873, 0.0674], ["Te", 0.3391, 0.3528, 0.991], ["Te", 0.335, 0.3538, 0.1443], ["Mo", 0.8375, 0.0209, 0.068], ["Te", 0.5033, 0.6864, 0.9904], ["Te", 0.5009, 0.6852, 0.1418], ["Mo", 0.6713, 0.1873, 0.07], ["Te", 0.3378, 0.853, 0.9904], ["Te", 0.3381, 0.8549, 0.143], ["Mo", 0.8375, 0.5199, 0.0686], ["Te", 0.5066, 0.1905, 0.9936], ["Te", 0.5015, 0.1854, 0.145], ["Mo", 0.0025, 0.8525, 0.0665], ["Te", 0.6691, 0.519, 0.9935], ["Te", 0.6709, 0.5221, 0.1446], ["Mo", 0.004, 0.3529, 0.0686], ["Te", 0.6726, 0.0238, 0.9924], ["Te", 0.6699, 0.0184, 0.1448], ["Al", 0.2104, 0.2726, 0.5172], ["O", 0.7356, 0.2055, 0.8522], ["Al", 0.6999, 0.7658, 0.5592], ["Hf", 0.9678, 0.9886, 0.4837], ["Al", 0.1209, 0.3519, 0.3559], ["O", 0.7958, 0.19, 0.3278], ["O", 0.5289, 0.6325, 0.4925], ["O", 0.0515, 0.425, 0.3103], ["Hf", 0.3957, 0.0027, 0.6197], ["Hf", 0.1589, 0.0302, 0.3628], ["N", 0.7671, 0.3095, 0.4494], ["Hf", 0.6699, 0.8894, 0.46], ["Al", 0.1849, 0.0642, 0.5941], ["N", 0.2118, 0.0781, 0.2819], ["N", 0.5983, 0.4293, 0.6887], ["Hf", 0.603, 0.7479, 0.8257], ["O", 0.2295, 0.3944, 0.5697], ["O", 0.7949, 0.8243, 0.6202], ["Hf", 0.6095, 0.4925, 0.7727], ["Hf", 0.1213, 0.812, 0.8227], ["N", 0.7904, 0.5262, 0.7889], ["N", 0.1043, 0.161, 0.7837], ["O", 0.6467, 0.884, 0.6735], ["O", 0.9389, 0.9561, 0.7065], ["O", 0.341, 0.7129, 0.5621], ["O", 0.2604, 0.5466, 0.4737], ["O", 0.2547, 0.1583, 0.5335], ["Hf", 0.7303, 0.0515, 0.8211], ["O", 0.5777, 0.3316, 0.834], ["O", 0.6139, 0.6106, 0.5894], ["N", 0.7527, 0.8825, 0.7848], ["O", 0.5874, 0.7444, 0.2704], ["O", 0.7662, 0.9713, 0.3258], ["O", 0.8671, 0.7649, 0.2768], ["Hf", 0.7404, 0.5556, 0.6254], ["N", 0.1353, 0.5648, 0.6198], ["O", 0.8335, 0.5273, 0.8951], ["O", 0.5946, 0.8903, 0.8679], ["O", 0.8619, 0.1682, 0.7551], ["Hf", 0.4088, 0.3185, 0.6703], ["Hf", 0.9194, 0.2414, 0.4849], ["Hf", 0.4589, 0.1329, 0.7955], ["N", 0.0464, 0.1844, 0.5014], ["O", 0.2535, 0.9607, 0.5612], ["O", 0.5925, 0.6462, 0.7435], ["O", 0.3589, 0.3872, 0.4865], ["Al", 0.183, 0.3335, 0.6408], ["N", 0.9836, 0.3003, 0.4036], ["N", 0.0196, 0.9575, 0.5723], ["N", 0.9527, 0.8106, 0.8463], ["N", 0.3253, 0.8395, 0.6687], ["Hf", 0.6698, 0.2953, 0.6699], ["N", 0.214, 0.7182, 0.8505], ["N", 0.0955, 0.9148, 0.4712], ["Hf", 0.9164, 0.6533, 0.3395], ["Hf", 0.8139, 0.4631, 0.5086], ["O", 0.8324, 0.4476, 0.3446], ["O", 0.4738, 0.0469, 0.8734], ["Hf", 0.4264, 0.5062, 0.5546], ["Al", 0.2914, 0.6888, 0.6341], ["N", 0.3361, 0.4314, 0.676], ["O", 0.9815, 0.4277, 0.8232], ["Hf", 0.7285, 0.7916, 0.3187], ["O", 0.4095, 0.724, 0.3541], ["Hf", 0.4018, 0.6032, 0.4195], ["O", 0.9847, 0.9924, 0.393], ["Hf", 0.6225, 0.1474, 0.4758], ["Hf", 0.4062, 0.8836, 0.3898], ["O", 0.6073, 0.2263, 0.7451], ["O", 0.5447, 0.992, 0.7772], ["N", 0.7841, 0.807, 0.4896], ["O", 0.5166, 0.938, 0.3052], ["Al", 0.6623, 0.0421, 0.3386], ["O", 0.5618, 0.0353, 0.6586], ["N", 0.1795, 0.3386, 0.8655], ["Hf", 0.7445, 0.799, 0.7049], ["O", 0.3348, 0.1626, 0.8605], ["Hf", 0.036, 0.7988, 0.5531], ["Al", 0.4099, 0.8389, 0.5162], ["Al", 0.5285, 0.289, 0.558], ["O", 0.4221, 0.4523, 0.7978], ["O", 0.4852, 0.1971, 0.6253], ["Hf", 0.92, 0.1111, 0.3702], ["Al", 0.9011, 0.3474, 0.3488], ["Al", 0.7092, 0.3834, 0.3973], ["O", 0.0359, 0.3173, 0.6631], ["O", 0.1094, 0.9204, 0.7563], ["O", 0.2147, 0.7173, 0.3807], ["O", 0.5575, 0.2978, 0.3707], ["O", 0.2417, 0.0088, 0.6604], ["Hf", 0.4933, 0.8648, 0.7116], ["Hf", 0.2833, 0.2785, 0.8213], ["N", 0.1769, 0.1792, 0.6448], ["O", 0.4633, 0.7939, 0.4557], ["N", 0.3519, 0.2042, 0.7476], ["Al", 0.9327, 0.9744, 0.6299], ["Hf", 0.6747, 0.6339, 0.4399], ["O", 0.6396, 0.8734, 0.5497], ["O", 0.9483, 0.6307, 0.4206], ["O", 0.7575, 0.6571, 0.3623], ["Hf", 0.2952, 0.0474, 0.4783], ["O", 0.3193, 0.6943, 0.2535], ["O", 0.2628, 0.4918, 0.3595], ["N", 0.6746, 0.4714, 0.4565], ["Al", 0.4691, 0.7799, 0.2839], ["Hf", 0.6819, 0.0247, 0.6024], ["O", 0.669, 0.6267, 0.847], ["O", 0.3257, 0.8871, 0.4709], ["Hf", 0.0143, 0.2529, 0.8199], ["Hf", 0.4631, 0.3329, 0.427], ["Al", 0.824, 0.6436, 0.852], ["Hf", 0.1593, 0.8252, 0.6967], ["O", 0.4996, 0.9835, 0.5532], ["Hf", 0.1223, 0.7824, 0.4289], ["N", 0.59, 0.0217, 0.4115], ["N", 0.0608, 0.6757, 0.7567], ["Al", 0.1212, 0.579, 0.8012], ["N", 0.9614, 0.4154, 0.5361], ["O", 0.6347, 0.7668, 0.3943], ["Hf", 0.4043, 0.8547, 0.8389], ["O", 0.3141, 0.9396, 0.7944], ["Hf", 0.2043, 0.6069, 0.3163], ["O", 0.7418, 0.1393, 0.5342], ["O", 0.792, 0.2303, 0.6478], ["O", 0.4504, 0.3672, 0.5833], ["Hf", 0.8053, 0.3954, 0.841], ["O", 0.0987, 0.2045, 0.3372], ["Hf", 0.9606, 0.4222, 0.6252], ["N", 0.8299, 0.0507, 0.4479], ["Al", 0.8921, 0.1848, 0.6831], ["O", 0.0498, 0.7614, 0.6335], ["O", 0.8646, 0.6347, 0.5543], ["N", 0.8481, 0.4763, 0.6701], ["N", 0.4463, 0.7402, 0.786], ["O", 0.058, 0.8284, 0.3548], ["O", 0.8636, 0.0716, 0.6295], ["O", 0.1081, 0.6962, 0.5094], ["O", 0.4068, 0.6809, 0.6742], ["O", 0.2857, 0.1722, 0.4175], ["O", 0.2893, 0.9704, 0.3878], ["O", 0.1999, 0.5135, 0.7648], ["N", 0.4856, 0.2001, 0.4913], ["O", 0.0537, 0.6413, 0.2855], ["N", 0.6964, 0.3848, 0.5766], ["O", 0.8162, 0.6751, 0.6965], ["N", 0.9008, 0.0827, 0.8545], ["Hf", 0.1682, 0.0916, 0.7201], ["O", 0.4973, 0.5088, 0.3989], ["Hf", 0.1503, 0.564, 0.5313], ["Hf", 0.9409, 0.9623, 0.8071], ["Al", 0.8938, 0.5934, 0.7279], ["Hf", 0.3691, 0.5586, 0.7407], ["H", 0.9266, 0.8196, 0.2487], ["H", 0.0916, 0.7131, 0.2604], ["H", 0.2046, 0.1464, 0.2612], ["H", 0.2707, 0.0571, 0.2606], ["H", 0.324, 0.129, 0.8984], ["H", 0.2151, 0.4226, 0.8857], ["H", 0.5597, 0.0917, 0.8872], ["H", 0.5472, 0.338, 0.8709]]}, "structure_after_r2scan": {"lattice_angstrom": [[12.271, 0.0, 0.0], [-6.135, 10.627, 0.0], [0.0, 0.0, 23.579]], "sites_fractional": [["Mo", 0.1747, 0.6951, 0.0666], ["Te", 0.8383, 0.3599, 0.9927], ["Te", 0.8405, 0.362, 0.1455], ["Mo", 0.3398, 0.0272, 0.0653], ["Te", 0.0058, 0.6927, 0.9908], ["Te", 0.008, 0.6973, 0.1422], ["Mo", 0.1726, 0.1954, 0.0661], ["Te", 0.8363, 0.8613, 0.9895], ["Te", 0.8394, 0.8623, 0.1425], ["Mo", 0.3363, 0.5253, 0.0663], ["Te", 0.0053, 0.1952, 0.9906], ["Te", 0.0069, 0.1943, 0.1439], ["Mo", 0.5065, 0.8624, 0.0661], ["Te", 0.17, 0.5262, 0.9902], ["Te", 0.1715, 0.5272, 0.1433], ["Mo", 0.5052, 0.3628, 0.0701], ["Te", 0.1711, 0.0269, 0.9894], ["Te", 0.1714, 0.0261, 0.1402], ["Mo", 0.6721, 0.6948, 0.0673], ["Te", 0.3422, 0.361, 0.9909], ["Te", 0.3356, 0.3606, 0.1445], ["Mo", 0.8398, 0.0289, 0.0672], ["Te", 0.5052, 0.6928, 0.9902], ["Te", 0.5027, 0.6929, 0.1413], ["Mo", 0.6735, 0.1952, 0.0695], ["Te", 0.3405, 0.86, 0.9894], ["Te", 0.3402, 0.8632, 0.1425], ["Mo", 0.8391, 0.5272, 0.0683], ["Te", 0.5099, 0.2004, 0.9935], ["Te", 0.5029, 0.192, 0.1446], ["Mo", 0.0037, 0.8603, 0.0652], ["Te", 0.671, 0.5265, 0.9932], ["Te", 0.6736, 0.5303, 0.1453], ["Mo", 0.0052, 0.3603, 0.0678], ["Te", 0.675, 0.0321, 0.9917], ["Te", 0.6724, 0.0262, 0.1444], ["Al", 0.2111, 0.2712, 0.5165], ["O", 0.7368, 0.2044, 0.8523], ["Al", 0.6965, 0.7631, 0.5587], ["Hf", 0.9681, 0.9877, 0.4829], ["Al", 0.1213, 0.352, 0.3552], ["O", 0.7975, 0.1876, 0.3283], ["O", 0.5291, 0.6306, 0.4932], ["O", 0.0521, 0.4249, 0.3102], ["Hf", 0.3941, 0.0016, 0.6198], ["Hf", 0.1595, 0.0234, 0.3635], ["N", 0.7674, 0.3068, 0.4503], ["Hf", 0.6701, 0.8883, 0.4597], ["Al", 0.1848, 0.0634, 0.5941], ["N", 0.2132, 0.0765, 0.283], ["N", 0.5979, 0.428, 0.6886], ["Hf", 0.6025, 0.7469, 0.826], ["O", 0.2257, 0.3921, 0.5684], ["O", 0.7922, 0.8208, 0.6195], ["Hf", 0.6082, 0.4899, 0.7724], ["Hf", 0.1197, 0.8104, 0.8225], ["N", 0.789, 0.5247, 0.7887], ["N", 0.1052, 0.1611, 0.7837], ["O", 0.6469, 0.8853, 0.6739], ["O", 0.9375, 0.9549, 0.7055], ["O", 0.3398, 0.71, 0.5629], ["O", 0.265, 0.5483, 0.4748], ["O", 0.2544, 0.1565, 0.5334], ["Hf", 0.73, 0.0498, 0.8221], ["O", 0.5784, 0.3296, 0.8352], ["O", 0.6111, 0.6088, 0.5901], ["N", 0.753, 0.8806, 0.7849], ["O", 0.5863, 0.7416, 0.2714], ["O", 0.7646, 0.9674, 0.3276], ["O", 0.8647, 0.7609, 0.2773], ["Hf", 0.7384, 0.5547, 0.6248], ["N", 0.1353, 0.5611, 0.6207], ["O", 0.8341, 0.5275, 0.8948], ["O", 0.5937, 0.8889, 0.8679], ["O", 0.8595, 0.1629, 0.7548], ["Hf", 0.4088, 0.3194, 0.6692], ["Hf", 0.9197, 0.239, 0.4845], ["Hf", 0.4614, 0.1323, 0.7966], ["N", 0.0468, 0.1823, 0.5005], ["O", 0.2519, 0.9583, 0.5615], ["O", 0.5919, 0.6457, 0.7437], ["O", 0.3594, 0.3856, 0.4862], ["Al", 0.1831, 0.3335, 0.6402], ["N", 0.9844, 0.3, 0.4035], ["N", 0.0193, 0.9562, 0.5719], ["N", 0.9509, 0.8085, 0.8458], ["N", 0.3238, 0.8384, 0.6694], ["Hf", 0.67, 0.2939, 0.6705], ["N", 0.2126, 0.7157, 0.8501], ["N", 0.0958, 0.9121, 0.4707], ["Hf", 0.915, 0.6502, 0.3397], ["Hf", 0.815, 0.4622, 0.509], ["O", 0.8319, 0.4453, 0.3451], ["O", 0.4728, 0.0454, 0.8748], ["Hf", 0.4238, 0.5052, 0.5544], ["Al", 0.2912, 0.687, 0.6349], ["N", 0.3375, 0.434, 0.6738], ["O", 0.9797, 0.4257, 0.8222], ["Hf", 0.7264, 0.7883, 0.3195], ["O", 0.4093, 0.7228, 0.354], ["Hf", 0.4042, 0.6028, 0.4193], ["O", 0.9886, 0.9937, 0.3929], ["Hf", 0.622, 0.145, 0.4761], ["Hf", 0.4062, 0.8818, 0.39], ["O", 0.6112, 0.2302, 0.7467], ["O", 0.5408, 0.9932, 0.7773], ["N", 0.7837, 0.8066, 0.4896], ["O", 0.5168, 0.937, 0.306], ["Al", 0.6628, 0.0408, 0.3389], ["O", 0.5598, 0.0356, 0.6586], ["N", 0.1791, 0.337, 0.8654], ["Hf", 0.7431, 0.7975, 0.7046], ["O", 0.3379, 0.1643, 0.8609], ["Hf", 0.0352, 0.7972, 0.5532], ["Al", 0.4091, 0.8355, 0.5166], ["Al", 0.5277, 0.2875, 0.5585], ["O", 0.4195, 0.4499, 0.7962], ["O", 0.4827, 0.1956, 0.6256], ["Hf", 0.9211, 0.1108, 0.3693], ["Al", 0.9021, 0.3463, 0.3483], ["Al", 0.7087, 0.3794, 0.3977], ["O", 0.0355, 0.313, 0.664], ["O", 0.1073, 0.9194, 0.7564], ["O", 0.2151, 0.7154, 0.3808], ["O", 0.5569, 0.2916, 0.3713], ["O", 0.2398, 0.0057, 0.6605], ["Hf", 0.4929, 0.8658, 0.712], ["Hf", 0.2837, 0.277, 0.8214], ["N", 0.1834, 0.1818, 0.6448], ["O", 0.4634, 0.7927, 0.456], ["N", 0.3533, 0.2031, 0.748], ["Al", 0.9294, 0.9702, 0.6289], ["Hf", 0.6752, 0.6311, 0.4407], ["O", 0.6379, 0.8716, 0.5498], ["O", 0.9459, 0.6267, 0.4216], ["O", 0.7588, 0.6574, 0.3636], ["Hf", 0.2952, 0.0451, 0.4789], ["O", 0.3195, 0.6949, 0.2536], ["O", 0.2634, 0.4912, 0.3602], ["N", 0.6734, 0.4672, 0.4563], ["Al", 0.469, 0.779, 0.2844], ["Hf", 0.6798, 0.0224, 0.6028], ["O", 0.6669, 0.6242, 0.8468], ["O", 0.3241, 0.8835, 0.4718], ["Hf", 0.0135, 0.2508, 0.8197], ["Hf", 0.4631, 0.33, 0.4264], ["Al", 0.8216, 0.6418, 0.8518], ["Hf", 0.1569, 0.823, 0.6964], ["O", 0.4976, 0.9806, 0.5535], ["Hf", 0.1211, 0.7768, 0.4299], ["N", 0.5914, 0.019, 0.4123], ["N", 0.0595, 0.6744, 0.7569], ["Al", 0.119, 0.5769, 0.8008], ["N", 0.9612, 0.4125, 0.5373], ["O", 0.6306, 0.7616, 0.3951], ["Hf", 0.4019, 0.8528, 0.8398], ["O", 0.3112, 0.9377, 0.7962], ["Hf", 0.2048, 0.6063, 0.3162], ["O", 0.7409, 0.1358, 0.5339], ["O", 0.7912, 0.2271, 0.6482], ["O", 0.4502, 0.3671, 0.5826], ["Hf", 0.804, 0.3946, 0.8411], ["O", 0.0962, 0.2051, 0.3348], ["Hf", 0.9601, 0.4187, 0.6264], ["N", 0.8321, 0.0495, 0.4479], ["Al", 0.8911, 0.1803, 0.6828], ["O", 0.0473, 0.7581, 0.6335], ["O", 0.8621, 0.6331, 0.554], ["N", 0.8468, 0.4725, 0.6704], ["N", 0.4471, 0.7413, 0.7855], ["O", 0.0576, 0.8234, 0.3556], ["O", 0.8629, 0.0695, 0.6278], ["O", 0.1048, 0.6905, 0.5104], ["O", 0.409, 0.683, 0.6745], ["O", 0.2855, 0.1683, 0.4176], ["O", 0.2904, 0.9666, 0.3877], ["O", 0.2008, 0.5157, 0.7637], ["N", 0.4853, 0.1978, 0.4918], ["O", 0.0534, 0.6397, 0.2859], ["N", 0.6954, 0.3842, 0.577], ["O", 0.8146, 0.6729, 0.6964], ["N", 0.901, 0.0806, 0.8544], ["Hf", 0.1697, 0.0915, 0.7201], ["O", 0.4988, 0.5068, 0.3993], ["Hf", 0.1506, 0.5595, 0.5322], ["Hf", 0.9415, 0.9601, 0.8064], ["Al", 0.8925, 0.5912, 0.7276], ["Hf", 0.3692, 0.5586, 0.7399], ["H", 0.9192, 0.8119, 0.247], ["H", 0.0909, 0.7122, 0.2611], ["H", 0.1997, 0.1428, 0.264], ["H", 0.2747, 0.0617, 0.2602], ["H", 0.331, 0.1294, 0.8983], ["H", 0.2173, 0.4234, 0.8837], ["H", 0.5577, 0.0898, 0.8899], ["H", 0.5472, 0.3347, 0.8723]]}, "definitions": "The barrier for holes is the channel's valence edge less the insulator's, and that for electrons is the insulator's conduction edge less the channel's. By our own rule, the glass's valence edge passes over one filled level for every 20 anions, which in oxides usually puts it 0.2 to 0.7 eV under the highest, and with nitrogen can put it further. Its conduction edge passes over up to as many empty levels that are spread over fewer than ten atoms.", "run_times": ["r²SCAN and HSE06 on the channel in our DFT code, 2 runs (3 to 12 atoms): 17 to 235 s each on 16 vCPUs (AMD EPYC, Intel Xeon).", "melt, quench and vibrations of the glass with PET-MAD, 6 runs (107 atoms): 2,194 to 2,642 s each on 4 vCPUs (AMD EPYC).", "r²SCAN relaxation of the glass in our DFT code, 6 runs (107 atoms): 105 to 337 s each on 16 vCPUs (AMD EPYC, Intel Xeon).", "levels of the glass in our DFT code, once with HSE06 and twice with dielectric-dependent PBE0, 6 runs (107 atoms): 525 to 742 s each on 16 vCPUs (AMD EPYC, Intel Xeon).", "melt and quench of the film with PET-MAD, 16 runs (160 atoms): 1,606 to 3,348 s each on 4 vCPUs (AMD EPYC, Intel Xeon).", "relaxation of the sheet on the film with PET-MAD and D3, 16 runs (196 atoms): 418 to 802 s each on 4 vCPUs (AMD EPYC, Intel Xeon).", "r²SCAN+rVV10 relaxation of the stack in our DFT code, 16 runs (196 atoms): 125 to 817 s each on 16 vCPUs (AMD EPYC, Intel Xeon)."]}